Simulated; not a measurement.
{"formula": "TaRuRhIn", "space_group": "F-43m", "property": "orbital make-up of the electronic states", "method": {"name": "r²SCAN, with Löwdin's projections of the states", "program": "our DFT code", "known_error": "In our tests on 61 crystals, our DFT code and VASP agreed within 0.05 eV on a centre and 1 point on a share nine times in ten, but another choice of orbitals often changes a share by 10 to 60% of itself, and typically moves a centre by 0.1 eV, or by 0.3 for an early metal's d and 0.7 for a metal's p."}, "notes": ["Our DFT code projects the states on free atoms' orbitals, made orthogonal by Löwdin's method, and our own script averages over energy, so counts and shares are approximate.", "A shell's centre is the mean energy of the middle 80% of its filled states, over all its element's atoms, and its marks are the means around their 10% and 90% points. Its count includes its share of the bonds, so a formally empty shell has one too.", "Energies are from the Fermi level, and states are counted down to −12 eV, or −17 for Ta 5d, In 5s and In 5p. A shell may have gaps between its marks, so its centre is a mean and needn't be a level. Weight in a distant band can pull a mark far out, and the centre too.", "Densities of states are of both spins, and are converged to about 5%, except beside narrow peaks and in dips. Those at the Fermi level are averaged over about 0.1 eV, so beside a steep edge they take in its tail.", "The rest of the states lies in shells that aren't named, such as most elements' outer s, or in no orbital, as between the atoms. Most metals' empty p shells aren't projected on, so their neighbours' counts and shares take in part of that weight.", "These states are calculated without spin–orbit coupling, which would split In 5p and Ta 5d.", "The remaining notes are on the crystal's structure and ground state.", "The magnetic orders were compared without spin–orbit coupling, which is strong on Ru and Rh, and can change which is lowest."], "caution": "The crystal's structure or ground state is in some doubt; see the notes after the results.", "values": {"filled_shells": {"Ta 5d": {"electrons_per_atom": 3.7, "centre_eV": -3.62, "lower_mark_eV": -6.0, "upper_mark_eV": -1.4}, "Ru 4d": {"electrons_per_atom": 7.4, "centre_eV": -2.96, "lower_mark_eV": -5.1, "upper_mark_eV": -1.5}, "Rh 4d": {"electrons_per_atom": 8.3, "centre_eV": -3.56, "lower_mark_eV": -5.2, "upper_mark_eV": -1.7}, "In 5s": {"electrons_per_atom": 1.1, "centre_eV": -7.45, "lower_mark_eV": -9.0, "upper_mark_eV": -2.7}, "In 5p": {"electrons_per_atom": 2.3, "centre_eV": -4.21, "lower_mark_eV": -6.5, "upper_mark_eV": -1.5}}, "states_at_the_fermi_level_per_eV_per_atom": 0.5, "mean_states_per_eV_per_atom_in_ranges_from_the_fermi_level": {"−1.5 to 0 eV": 0.27, "−0.3 to 0 eV": 0.44, "0 to 0.3 eV": 0.79, "0 to 1.5 eV": 0.87}, "shares_at_the_fermi_level_percent": {"Ru 4d": 31, "Rh 4d": 28, "Ta 5d": 24, "In 5p": 10, "In 5s": 1, "the rest": 5}, "states_at_the_fermi_level_per_eV_per_atom_of_its_element": {"Ta 5d": 0.49, "Ru 4d": 0.62, "Rh 4d": 0.57, "In 5s": 0.015, "In 5p": 0.2}}, "structure": {"cell": {"a": 6.357}, "sites": [["Ta", "4a", 0, 0, 0], ["Ru", "4c", 0.25, 0.25, 0.25], ["Rh", "4d", 0.75, 0.75, 0.75], ["In", "4b", 0.5, 0.5, 0.5]], "relaxed_in": "r²SCAN", "starting_structure": "a calculated one from the Alexandria database"}, "ground_state": {"method": "r²SCAN", "program": "our DFT code", "energy_above_hull_meV_per_atom": 68, "magnetic_order": "ferromagnetic"}, "notes_on_the_results": {"notes": ["Within 1.5 eV of the Fermi level the density of states, per eV and atom and averaged over about 0.1 eV, is highest (1.08) at the upper end of that range. Within 1.5 eV of the Fermi level it is lowest (0.088) at −0.95 eV.", "The remaining notes are on the crystal's structure and ground state.", "DFT often gives a metal weak moments that the real one lacks, so this one's may not be real."]}, "run_times": {"this_property": ["Our DFT code, r²SCAN single point with density of states (4 atoms, 10×10×10 k-mesh, 18×18×18 k-mesh for the density of states, spin-polarised): 42 s on 4 vCPUs (AMD EPYC)."]}}